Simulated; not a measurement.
{"formula": "AuInS", "space_group": "P2_1/c", "property": "point defect", "of": {"defect": "In vacancy"}, "method": {"name": "HSE06 supercell at one k-point, with the atoms held where r²SCAN left them after a search in PBEsol, and corrected for its size", "program": "VASP 6.6.1, with our DFT code for the band gap and the permittivities, and pydefect 0.10.1 for the correction"}, "notes": ["Charges from +1 to −1 were calculated, in a supercell of 48 atoms whose images lie 9.9 Å apart. There, at one mean-value k-point, away from Γ, VASP relaxed seven defect structures with PBEsol, and then, with r²SCAN, the best at each charge that the defect held. A relaxation stops, often at its first step in the second functional, once it is predicted to gain under 4 meV more in the first or 8 meV in the second, and that gain is counted. One that runs out of steps may have up to 50 meV left. The size correction (after Kumagai and Oba) uses a static permittivity of 12 to 25 by axis.", "VASP then ran HSE06 on three of the defect's structures and on the perfect cell, with the atoms held. Those are the states that were stable in r²SCAN or might become so, and the hybrid hasn't tested any other charge. The valence-band top is the perfect cell's highest level, moved by r²SCAN's step from its k-point to the true top, and the gap of 1.4 eV is HSE06's by our DFT code. These values leave out spin–orbit coupling, which hardly changes the ground state's gap.", "The remaining notes are on the crystal's structure and ground state.", "The gap in r²SCAN is typically 20 to 30% too narrow, by our tests."], "caution": "Some of these results are doubtful; see the notes after them.", "values": {"host_band_gap_eV": 1.39, "stable_charges": null, "transition_levels": [{"charges": "+1/0", "above_valence_band_eV": null, "below_conduction_band_eV": null}, {"charges": "0/-1", "above_valence_band_eV": null, "below_conduction_band_eV": null}]}, "structure": {"cell": {"a": 6.608, "b": 6.419, "c": 7.206, "beta": 114.58}, "sites": [["Au", "4e", 0.2342, 0.2417, 0.2561], ["In", "4e", 0.3674, 0.6139, 0.1963], ["S", "4e", 0.1397, 0.6263, 0.8017]], "relaxed_in": "r²SCAN", "starting_structure": "a calculated one from the Alexandria database"}, "ground_state": {"method": "r²SCAN", "program": "our DFT code", "energy_above_hull_meV_per_atom": 42, "magnetic_order": "none"}, "notes_on_the_results": {"notes": ["The study in r²SCAN has these doubts. A separate search, for the crystal's doping limits, found this defect lower, with a formation energy at the valence-band top of 4.80 eV at a charge of −2. So which charges are stable isn't settled, nor is any level or energy that this undercuts. With the Fermi level at the valence-band top, S on In's site and a distant vacancy of S together cost 0.7 eV less, so there this vacancy may turn into such a pair. The hybrid ran only on its structures, so a level beside a charge of 0, −1 and −2 isn't settled here either.", "A carrier is widely spread in the hybrid. In so small a cell its exchange with itself and the size correction then make its level too deep, so that isn't settled. In our tests such acceptors came out 0.15 to 0.35 eV deeper than measured.", "As the Fermi level rises through the gap, the defect's charge seems to go from +1 to 0, then −1. (+1/0) isn't settled, and came out 0.49 eV above the valence-band top and 0.89 eV below the conduction-band bottom. (0/−1) isn't settled, and came out 0.73 eV above the valence-band top and 0.65 eV below the conduction-band bottom.", "Counting from the valence-band top, the study from r²SCAN's energies, in the same gap, has (+1/0) at 0.30 eV; (0/−1) at 0.94 eV. Not all of that study's levels are settled.", "At a charge of −1, its 2 nearest S (at first 2.56 to 2.61 Å away) move about 0.15 Å inwards, and its 2 nearest Au (at first 2.64 Å away) move by under 0.05 Å on average. At a charge of 0, with one unpaired electron and 50% of the atoms' spin on one Au, one S and one In, its 2 nearest S (at first 2.56 to 2.61 Å away) move by up to 0.7 Å inwards, and its 2 nearest Au (at first 2.64 Å away) move by up to 0.1 Å outwards and 0.2 Å inwards. At a charge of +1, its 2 nearest S (at first 2.56 to 2.61 Å away) move by up to 0.7 Å inwards, and its 2 nearest Au (at first 2.64 Å away) move by up to 0.2 Å outwards and 0.2 Å inwards.", "At a charge of +1, 0 and −1 a carrier has a wide orbital, which in so small a cell gains up to 0.12 eV too much by exchange with itself, so it may be bound that much less.", "Not every starting structure settled in the search for a distortion that traps a hole at a charge of −1, so a lower state at a charge of 0 may have been missed."], "on_the_method": {"known_error": "This sort of defect wasn't checked systematically, but donors' levels deeper than 0.1 eV were 0.3 eV from measured ones on average, and anion vacancies' 0.5 eV."}}, "run_times": {"this_property": ["Our DFT code, r²SCAN single point (12 atoms, 36 k-points): 12 s on 4 vCPUs (Intel Xeon).", "Our DFT code, HSE06 single point with band energies (12 atoms, 64 k-points, bands at 7 k-points): 3.3 min on 16 vCPUs (AMD EPYC).", "Our DFT code, r²SCAN single point with band energies (12 atoms, 80 k-points, bands at 4 k-points): 20 s on 4 vCPUs (Intel Xeon).", "Our DFT code, r²SCAN DFPT Γ-point phonons, permittivity and Born charges with their ground state (12 atoms, 90 k-points, 7×7×7 k-mesh for the density and further k-points of its own for the field's response): 2.1 min on 16 vCPUs (AMD EPYC).", "pydefect, finite-size charge corrections, 8 runs: 2 s each on 4 vCPUs, summing to 16 s.", "Its runs, timed or not, include those on the perfect crystal, and the semilocal search for the defect's structures."]}}